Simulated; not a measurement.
{"formula": "ScSbSe3", "space_group": "R3m", "property": "large polarons", "method": {"name": "r²SCAN+rVV10, by Fröhlich's model and Feynman's solution of it, from the band masses, the Born charges and the vibrations at Γ, with the response to a field in r²SCAN", "program": "dft", "known_error": "In our tests on six simple semiconductors and halides, the electrons' coupling lay within 20% of the value that follows from measurements in five (listed by Devreese, arXiv:cond-mat/0004497) and was half of it in CuCl (whose measured phonon we took from memory), and holes, edges of d or f bands and compounds of Pb, Bi or Po weren't tested."}, "notes": ["Spin–orbit coupling is left out. Where an edge is made of the levels of Sb or Se, other than s levels, it can change that carrier's mass severalfold, and the other values change with the mass.", "Masses are in electron masses, at the polar phonons' energy from each band edge, and α is the Fröhlich coupling. The model leaves out short-range forces, which can trap a carrier whatever its α.", "Here k is in the reciprocal vectors of the cell that is given.", "The remaining notes are on the crystal's structure and ground state.", "Without spin–orbit coupling, a narrow gap in r²SCAN+rVV10 of a compound of Sb, Te, Hg or Tl can be too wide as well as too narrow.", "With spin–orbit coupling a gap in r²SCAN+rVV10 is usually too narrow, so it needn't be nearer the real one than the gap without."], "caution": "Some of these results are doubtful; see the notes after them.", "values": {"electron_frohlich_coupling": null, "electron_polaron_binding_meV": null, "electron_polaron_mass_m_e": null, "hole_frohlich_coupling": 1.18, "hole_polaron_binding_meV": 27, "hole_polaron_mass_m_e": 0.83, "mean_longitudinal_polar_phonon_meV": 22}, "structure": {"cell": {"a": 3.935, "c": 28.501}, "sites": [["Sc", "3a", 0, 0, 0], ["Sb", "3a", 0, 0, 0.2031], ["Se", "3a", 0, 0, 0.38], ["Se", "3a", 0, 0, 0.6077], ["Se", "3a", 0, 0, 0.8157]], "relaxed_in": "r²SCAN+rVV10", "starting_structure": "a calculated one, made by putting other elements into a structure from the Materials Project or the Crystallography Open Database and relaxing it with the learned potential PET-OMat"}, "ground_state": {"method": "r²SCAN+rVV10", "program": "dft", "energy_above_hull_meV_per_atom": 41, "magnetic_order": "none"}, "notes_on_the_results": {"notes": ["ε∞ is 12.17 and ε₀ is 38.5, and 1/ε∞ − 1/ε₀, as a mean over directions, is 0.0536. The longitudinal polar modes that screen most lie between 12 and 34 meV.", "Electrons, at the zone-boundary point k = (0, 0, 1.5): the conductivity mass is 0.71, and α uses ⟨√m⟩² = 0.72. Summed over the polar modes, α is 1.16, and with a mean phonon of 22 meV the length √(ħ/2mω) is 15.6 Å. The polaron is bound by 25.8 meV, and its mass is 0.88. None of these numbers for the electrons counts as a value, since in r²SCAN+rVV10 another valley at the zone-boundary point k = (0, 0.5, 1), or a flat stretch of the band, lies within 0.05 eV of their edge, and the model leaves that out.", "Holes, at a point near k = (0.04, 0.01, 1.5): the conductivity mass is 0.64, and α uses ⟨√m⟩² = 0.74. Summed over the polar modes, α is 1.18, and with a mean phonon of 22 meV the length √(ħ/2mω) is 15.2 Å. The polaron is bound by 26.7 meV, and its mass is 0.83. With the band's anisotropy, the coupling is taken to add to the polaron's mass as α = 1.46 would in a round band. By direction and band, the masses run from about 0.32 to 2.0 or more, so one mass stands for them only roughly. At the zone-boundary point k = (0, 0, 1.5) the valence bands are within 0.02 eV of this edge, which a parabola with that conductivity mass wouldn't be, so the holes' values are rough.", "With so narrow a calculated gap, ε∞ and a light band's mass can be far off, and the polarons' values with them.", "The remaining notes are on the crystal's structure and ground state.", "Another structure of this formula, one from Alexandria in space group P2_1/m, lies 14 meV per atom below the crystal."]}, "run_times": {"this_property": ["r²SCAN+rVV10 finite-difference Γ-point phonons with their ground state (5 atoms, 242 k-points): 37 s on 4 vCPUs (AMD EPYC 9R45).", "r²SCAN DFPT permittivity and Born charges with their ground state (5 atoms, 242 k-points, further k-points of its own for the field's response): 21 s on 16 vCPUs (AMD EPYC).", "r²SCAN+rVV10 single point with band energies, 4 runs (5 atoms, 100 k-points): from 6 s (bands at 6 k-points) to 12 s (bands at 56 k-points) on 4 vCPUs (AMD EPYC), summing to 30 s.", "r²SCAN+rVV10 single point with band energies (5 atoms, 100 k-points, bands at 393 k-points): 14 s on 16 vCPUs (AMD EPYC).", "Together these used 14 vCPU-minutes."]}}